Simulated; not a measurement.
{"case": "P in place of Si at the interface of SiO₂ on Si(111), graded model", "method": "The results below are calculated by density functional theory, and not measured. Each follows the name of its functional. The learned potential PET-MAD relaxed 269 starting structures. From its lowest and displacements of the best, r²SCAN in our DFT code (PAW, 500 eV, Gaussian smearing of 0.1 eV) relaxed 26 to 0.02 eV/Å on a shifted 3×3 k-mesh, and gave the listed sites' values on 6×6. The slab has a dipole correction. Its two ends are held, at the distance that PET-MAD's relaxation or else the clean cell gave, unless r²SCAN's stress across it was over 0.3 GPa and so reset that. HSE06, also in our DFT code, ran on the whole cell at r²SCAN's structures. Its value is its difference from r²SCAN on 3×3, added to r²SCAN's. Taking that on 2×2 instead moves the energies and shifts that are given by up to 0.08 eV. For the lower density, only each region's lowest site, and any undistorted rival of a distorted one, were relaxed again by r²SCAN in a wider cell, with spin where they had it and values on 3×3. The meshes leave a change of under about 0.03 eV between the densities unresolved. A site has spin only where a moment is given, but HSE06 also allows it on the others that have no wide gap. Nothing has spin–orbit coupling.", "check_against_measurements": "This method failed its check against measurements: at Si/SiO₂, r²SCAN missed six segregation energies from silicon's interior by 0.46 eV (root mean square), binding all five donors and acceptors 0.4 to 0.5 eV too weakly, and HSE06 did no better. Four energies that involve the oxide's interior put the dopant 2.5 to 4.6 eV too high there, and five potential steps missed measured changes in the band offset, mostly at unknown densities of dopant, by 1.06 eV, against 0.64 eV for guessing no change. No measurement tested the offsets themselves, which site is lowest, or any interface but SiO₂ on Si and on SiC.", "numerical_checks": "In 13 cases at insulators, r²SCAN single points in VASP came within 0.06 eV of our DFT code's for one segregation energy each and any shift, and a finer k-mesh moved those by up to 0.03 eV. A longer search found one lower site for that energy, of N by 0.18 eV, and a form of Se in Si that only a dense sheet can take.", "limits": "This is one ordered interface at 0 K, with one dopant atom in each cell. It has no steps, dislocations, vacancies, clusters or second phases, which can dominate a real sample, and nothing tests whether so much of the dopant would dissolve.", "interface": "Calculated figures here are r²SCAN's, unless another method is named. The slab has 31 Å of Si(111), at r²SCAN's lattice constant (a = 5.444 Å), under 14 Å of SiO₂. The oxide is one small network of SiO₄ tetrahedra, of about 2.1 g/cm³ on average, which stands in for the glass but repeats with the cell. The middle of its widest cage is about 3.1 Å from the nearest atom. No bond dangles, and hydrogen closes both outer faces. The cell has four Si atoms that bond both to O and to the semiconductor, with which they are counted. They lie over 2.3 Å of height, and of them two have one O neighbour and two have three O neighbours. One O atom bridges two of them. It is from 256 networks that were annealed by switching bonds under a model of springs. Of the denser ones with this bonding, the learned potential PET-MAD picked and annealed four of low energy, and r²SCAN's energies chose among those. A real interface has many local structures, and this is only one. It was relaxed in r²SCAN with its top free, and its outer atoms at both ends are held from then on. Two dozen coolings of 3 ps with PET-MAD, which began at 700 to 1900 K, all returned to it.", "definitions": "The segregation energy is that of the cell with P on the lowest site found at the interface, less that with it on the lowest found in one side's interior, both in place of Si. It is negative where the dopant prefers the interface, which reaches from about 3.8 Å under the boundary to 3.1 Å over it. The boundary is the height at which Si, below, meets SiO₂. The energies in sites count from that lowest site at the interface. Every cell is neutral and has one dopant, so in an interior too the dopants form a sheet. Its carriers can pass to the other side, 1 to 2 nm away, so that reference isn't a bulk crystal's at a set Fermi level. The shift, or potential step, is the rise that the dopant gives to the bands of SiO₂ against those of Si, from the electrostatic potential at each side's deep atoms. P was also tried in place of O or as an interstitial, with DFT only where the potential put that near the lowest. Sites that replace different atoms are compared at the chemical potentials that the crystals Si and SiO₂ set, which is the oxygen-poor limit, with silica or germania in the quartz form.", "warnings": ["Some of these results are doubtful; see the notes after them."], "dopant_density_in_1e14_per_cm2": 1.95, "segregation_energy_eV": {"from the interior of Si": {"r2SCAN": -0.08, "HSE06": -0.09}, "from the interior of SiO₂": {"r2SCAN": null, "HSE06": null}}, "potential_step_eV": {"r2SCAN": -0.71, "HSE06": -0.7}, "lowest_site_at_the_interface": {"relaxed_in": "r2SCAN", "place": "the second atomic layer of Si", "sort": "in place of Si", "height_over_the_boundary_A": -1.9, "neighbours": "4 Si at 2.30 to 2.41 Å", "replaces_atom": 1}, "partition_energy_eV": {"inside SiO₂ less inside Si": {"r2SCAN": null, "HSE06": null}}, "at_a_lower_density_in_r2SCAN": {"dopant_density_in_1e14_per_cm2": 0.65, "segregation_energy_eV": {"from the interior of Si": -0.08, "from the interior of SiO₂": null}, "potential_step_eV": -0.49, "neighbours_at_the_interface": "4 Si at 2.31 to 2.37 Å"}, "sites": [{"relaxed_in": "r2SCAN", "place": "the interior of Si", "sort": "in place of Si", "height_over_the_boundary_A": -14.4, "neighbours": "4 Si at 2.33 to 2.38 Å", "replaces_atom": 33, "counts_as_the_interface": false, "energy_eV": {"r2SCAN": 0.08, "HSE06": 0.09}}, {"relaxed_in": "r2SCAN", "place": "the sixth atomic layer of Si", "sort": "in place of Si", "height_over_the_boundary_A": -8.2, "neighbours": "4 Si at 2.32 to 2.38 Å", "replaces_atom": 19, "counts_as_the_interface": false, "energy_eV": {"r2SCAN": 0.1}, "raises_the_upper_ends_levels_against_the_lowers_by_eV": {"r2SCAN": -0.25}}, {"relaxed_in": "r2SCAN", "place": "the third atomic layer of Si", "sort": "in place of Si", "height_over_the_boundary_A": -2.6, "neighbours": "4 Si at 2.33 to 2.38 Å", "replaces_atom": 6, "counts_as_the_interface": true, "energy_eV": {"r2SCAN": 0.02, "HSE06": 0.02}, "potential_step_eV": {"r2SCAN": -0.57, "HSE06": -0.57}}, {"relaxed_in": "r2SCAN", "place": "the third atomic layer of Si", "sort": "in place of Si", "height_over_the_boundary_A": -2.6, "neighbours": "4 Si at 2.33 to 2.38 Å", "replaces_atom": 8, "counts_as_the_interface": true, "energy_eV": {"r2SCAN": 0.12}, "potential_step_eV": {"r2SCAN": -0.54}}, {"relaxed_in": "r2SCAN", "place": "the third atomic layer of Si", "sort": "in place of Si", "height_over_the_boundary_A": -2.6, "neighbours": "4 Si at 2.33 to 2.41 Å", "replaces_atom": 7, "counts_as_the_interface": true, "energy_eV": {"r2SCAN": 0.14}, "potential_step_eV": {"r2SCAN": -0.49}}, {"relaxed_in": "r2SCAN", "place": "the first atomic layer of Si", "sort": "in place of Si", "height_over_the_boundary_A": -2.0, "neighbours": "1 O at 1.63 Å and 3 Si at 2.33 to 2.36 Å", "replaces_atom": 87, "counts_as_the_interface": true, "energy_eV": {"r2SCAN": 1.14}, "potential_step_eV": {"r2SCAN": -0.61}}, {"relaxed_in": "r2SCAN", "place": "the second atomic layer of Si", "sort": "in place of Si", "height_over_the_boundary_A": -1.9, "neighbours": "4 Si at 2.30 to 2.41 Å", "replaces_atom": 1, "counts_as_the_interface": true, "energy_eV": {"r2SCAN": 0.0, "HSE06": 0.0}, "potential_step_eV": {"r2SCAN": -0.71, "HSE06": -0.7}}, {"relaxed_in": "r2SCAN", "place": "the interior of SiO₂", "sort": "in place of Si", "height_over_the_boundary_A": 6.4, "neighbours": "4 O at 1.58 to 1.72 Å", "replaces_atom": 89, "moment_muB": {"r2SCAN": 1.0}, "counts_as_the_interface": false, "energy_eV": {"r2SCAN": 4.46, "HSE06": 4.28}}, {"relaxed_in": "r2SCAN", "place": "the interior of SiO₂", "sort": "in place of Si", "height_over_the_boundary_A": 6.5, "neighbours": "4 O at 1.60 to 1.67 Å", "replaces_atom": 89, "moment_muB": {"r2SCAN": 1.0}, "counts_as_the_interface": false, "energy_eV": {"r2SCAN": 4.57}, "raises_the_upper_ends_levels_against_the_lowers_by_eV": {"r2SCAN": 0.15}}, {"relaxed_in": "r2SCAN", "place": "the interior of SiO₂", "sort": "in place of O", "height_over_the_boundary_A": 8.5, "neighbours": "2 Si at 2.22 Å", "replaces_atom": 126, "moved_off_that_site_A": 0.8, "moment_muB": {"r2SCAN": 1.0}, "counts_as_the_interface": false, "energy_eV": {"r2SCAN": 1.16}}, {"relaxed_in": "r2SCAN", "place": "the interior of SiO₂", "sort": "in place of O", "height_over_the_boundary_A": 8.9, "neighbours": "2 Si at 2.22 to 2.23 Å", "replaces_atom": 110, "moved_off_that_site_A": 1.1, "largest_move_of_another_atom_A": 0.7, "moment_muB": {"r2SCAN": 1.0}, "counts_as_the_interface": false, "energy_eV": {"r2SCAN": 1.06}}], "change_in_an_electrons_potential_energy": {"about": "In r²SCAN, with the dopant on that lowest site: the median over the other atoms in slices of 4 Å, against the deep atoms of Si.", "height_over_the_boundary_A": [-31, -26, -22, -18, -14, -9, -5, -2, 2, 6, 9, 13], "eV": [0.01, 0.01, 0.0, -0.01, -0.03, -0.11, -0.2, -0.53, -0.72, -0.72, -0.71, -0.72]}, "why_null": ["For r²SCAN's segregation energy from SiO₂, HSE06's segregation energy from SiO₂, r²SCAN's partition energy, HSE06's partition energy and the lower density's energy from SiO₂: such values for the interior of SiO₂ missed measurements by 2.5 eV or more, so the calculated energies in the oxide are given only in sites."], "structures": {"about": "Cartesian positions in Å, both relaxed in r²SCAN. The doped one has the lowest site at the interface, and began from PET-MAD's relaxed structure. Atoms count from 1.", "cell": [[7.6995, 0.0, 0.0], [-3.8497, 6.668, 0.0], [0.0, 0.0, 60.2176]], "boundary_z": 38.9, "held_atoms": [73, 74, 75, 76, 77, 78, 79, 80, 81, 82, 83, 84, 88, 96, 98, 102, 103, 104, 105, 108, 119, 133, 134, 135], "clean": ["Si 3.789 2.244 37.041", "Si -1.295 5.736 52.048", "Si -1.685 6.192 42.658", "Si 0.857 3.783 44.767", "Si 0.052 4.453 36.279", "Si 3.838 4.460 36.265", "Si 5.787 1.191 36.308", "Si 1.938 1.031 36.270", "Si 0.026 4.449 33.906", "Si 3.858 4.452 33.897", "Si 5.790 1.135 33.926", "Si 1.940 1.076 33.901", "Si 3.856 2.221 33.125", "Si 1.939 5.578 33.122", "Si -1.907 5.536 33.100", "Si 0.024 2.221 33.125", "Si 3.861 2.222 30.768", "Si 1.938 5.566 30.765", "Si -1.909 5.547 30.750", "Si 0.017 2.223 30.769", "Si 0.015 0.002 29.978", "Si 1.938 3.340 29.984", "Si -1.912 3.325 29.975", "Si 3.861 0.002 29.975", "Si 0.012 0.001 27.621", "Si 1.936 3.336 27.625", "Si -1.913 3.329 27.619", "Si 3.861 0.001 27.619", "Si 0.010 4.445 26.836", "Si 3.861 4.446 26.837", "Si 5.786 1.109 26.831", "Si 1.935 1.114 26.836", "Si 0.009 4.445 24.479", "Si 3.859 4.445 24.479", "Si 5.784 1.110 24.475", "Si 1.934 1.113 24.479", "Si 3.859 2.223 23.692", "Si 1.934 5.556 23.692", "Si -1.916 5.558 23.694", "Si 0.009 2.223 23.692", "Si 3.858 2.223 21.335", "Si 1.933 5.556 21.335", "Si -1.917 5.557 21.336", "Si 0.008 2.223 21.335", "Si 0.007 0.001 20.550", "Si 1.932 3.334 20.549", "Si -1.918 3.335 20.550", "Si 3.857 0.001 20.550", "Si 0.006 0.000 18.193", "Si 1.931 3.334 18.192", "Si -1.919 3.335 18.193", "Si 3.855 0.001 18.193", "Si 0.005 4.446 17.407", "Si 3.855 4.446 17.407", "Si 5.780 1.112 17.407", "Si 1.930 1.112 17.407", "Si 0.004 4.446 15.050", "Si 3.853 4.446 15.050", "Si 5.778 1.112 15.050", "Si 1.928 1.112 15.050", "Si 3.853 2.223 14.264", "Si 1.928 5.557 14.264", "Si -1.922 5.557 14.264", "Si 0.003 2.223 14.264", "Si 3.851 2.223 11.908", "Si 1.926 5.557 11.908", "Si -1.923 5.557 11.908", "Si 0.001 2.223 11.908", "Si -3.849 6.669 11.122", "Si 1.926 3.335 11.122", "Si -1.924 3.335 11.122", "Si 0.001 6.669 11.122", "Si 0.000 0.000 8.771", "Si 1.925 3.334 8.771", "Si -1.925 3.334 8.771", "Si 3.850 0.000 8.771", "Si 0.000 4.445 7.985", "Si 3.850 4.445 7.985", "Si 5.775 1.111 7.985", "Si 1.925 1.111 7.985", "H 0.000 4.445 6.500", "H 3.850 4.445 6.500", "H 5.775 1.111 6.500", "H 1.925 1.111 6.500", "Si -1.904 5.469 37.110", "Si 3.105 3.646 46.582", "Si 1.947 5.629 37.051", "Si 0.080 0.818 52.317", "Si -2.746 5.653 45.387", "Si -0.093 1.109 43.765", "Si 3.566 2.228 39.372", "Si 1.337 6.177 42.765", "Si 0.084 2.233 37.060", "Si -0.803 4.765 47.230", "Si 5.786 0.023 39.936", "Si 1.693 5.577 51.479", "Si 1.680 5.871 48.412", "Si 5.804 2.817 51.201", "Si 5.242 2.240 48.218", "Si 0.310 2.206 39.399", "Si -1.910 4.358 40.043", "H 4.906 2.483 52.315", "H 0.330 1.313 53.677", "H -1.383 5.410 53.483", "H 1.671 4.153 51.835", "O -0.533 3.471 40.025", "O -1.376 3.331 47.708", "O 0.215 6.229 51.703", "O 5.087 2.383 49.819", "O 5.704 0.724 47.874", "O -1.918 5.229 41.394", "O 1.965 5.642 38.703", "O 1.986 2.980 45.621", "O 3.679 0.086 42.663", "O 2.537 4.843 47.514", "O -1.851 5.404 44.061", "O 4.409 3.483 40.011", "O 1.441 4.862 43.708", "O 2.789 6.329 52.411", "O 1.941 2.199 39.789", "O 1.048 0.706 42.669", "O 3.819 2.529 47.499", "O 0.120 5.420 48.374", "O 1.867 5.801 41.282", "O -1.902 5.364 38.763", "O -1.954 5.821 46.794", "O -0.049 2.699 43.995", "O 4.413 0.911 39.868", "O 6.118 0.715 43.301", "O 4.131 4.284 45.526", "O 0.046 4.585 45.885", "O 2.169 5.783 49.944", "O -0.477 2.026 51.377", "O -1.619 4.412 51.168", "O 1.471 0.231 51.704", "O 7.172 0.895 39.934", "O 0.210 0.306 45.146"], "doped": ["P 3.786 2.262 37.000", "Si -1.295 5.736 52.048", "Si -1.699 6.175 42.645", "Si 0.853 3.786 44.754", "Si 0.098 4.444 36.275", "Si 3.916 4.505 36.285", "Si 5.812 1.160 36.312", "Si 1.941 1.003 36.283", "Si 0.066 4.438 33.912", "Si 3.902 4.444 33.931", "Si 5.819 1.124 33.942", "Si 1.975 1.064 33.928", "Si 3.882 2.217 33.159", "Si 1.981 5.568 33.152", "Si -1.873 5.528 33.135", "Si 0.057 2.208 33.157", "Si 3.890 2.214 30.798", "Si 1.971 5.556 30.794", "Si -1.880 5.540 30.783", "Si 0.044 2.210 30.799", "Si 0.045 -0.008 30.007", "Si 1.965 3.329 30.017", "Si -1.884 3.318 30.011", "Si 3.891 -0.006 30.011", "Si 0.037 -0.008 27.651", "Si 1.960 3.327 27.658", "Si -1.889 3.322 27.653", "Si 3.885 -0.008 27.653", "Si 0.034 4.437 26.871", "Si 3.884 4.437 26.871", "Si 5.809 1.102 26.866", "Si 1.960 1.106 26.870", "Si 0.029 4.438 24.513", "Si 3.879 4.438 24.512", "Si 5.804 1.104 24.509", "Si 1.954 1.106 24.511", "Si 3.878 2.217 23.725", "Si 1.953 5.550 23.725", "Si -1.897 5.551 23.727", "Si 0.028 2.216 23.725", "Si 3.872 2.218 21.367", "Si 1.947 5.551 21.367", "Si -1.903 5.552 21.368", "Si 0.022 2.218 21.367", "Si 0.021 -0.005 20.582", "Si 1.946 3.329 20.580", "Si -1.904 3.330 20.581", "Si 3.871 -0.005 20.581", "Si 0.016 -0.004 18.223", "Si 1.941 3.330 18.222", "Si -1.909 3.331 18.223", "Si 3.866 -0.004 18.223", "Si 0.015 4.442 17.436", "Si 3.865 4.442 17.436", "Si 5.790 1.108 17.437", "Si 1.940 1.108 17.436", "Si 0.010 4.443 15.078", "Si 3.860 4.443 15.078", "Si 5.785 1.109 15.078", "Si 1.935 1.109 15.078", "Si 3.859 2.221 14.292", "Si 1.934 5.555 14.291", "Si -1.915 5.555 14.291", "Si 0.009 2.221 14.292", "Si 3.855 2.222 11.934", "Si 1.930 5.556 11.934", "Si -1.920 5.556 11.934", "Si 0.005 2.222 11.934", "Si -3.845 6.667 11.147", "Si 1.929 3.333 11.147", "Si -1.921 3.333 11.147", "Si 0.004 6.667 11.147", "Si 0.000 0.000 8.794", "Si 1.925 3.334 8.794", "Si -1.925 3.334 8.794", "Si 3.850 0.000 8.794", "Si 0.000 4.445 8.008", "Si 3.850 4.445 8.008", "Si 5.775 1.111 8.008", "Si 1.925 1.111 8.008", "H 0.000 4.445 6.523", "H 3.850 4.445 6.523", "H 5.775 1.111 6.523", "H 1.925 1.111 6.523", "Si -1.833 5.478 37.132", "Si 3.105 3.652 46.574", "Si 1.988 5.603 37.067", "Si 0.080 0.818 52.317", "Si -2.741 5.659 45.385", "Si -0.103 1.105 43.756", "Si 3.605 2.223 39.293", "Si 1.320 6.195 42.755", "Si 0.090 2.228 37.052", "Si -0.805 4.763 47.228", "Si 5.831 0.020 39.911", "Si 1.693 5.577 51.479", "Si 1.678 5.871 48.411", "Si 5.804 2.817 51.201", "Si 5.236 2.242 48.217", "Si 0.338 2.202 39.366", "Si -1.863 4.353 40.025", "H 4.906 2.483 52.315", "H 0.330 1.313 53.677", "H -1.383 5.410 53.483", "H 1.671 4.153 51.835", "O -0.491 3.458 40.038", "O -1.381 3.333 47.709", "O 0.215 6.229 51.703", "O 5.084 2.384 49.819", "O 5.696 0.726 47.873", "O -1.931 5.176 41.407", "O 2.024 5.599 38.721", "O 1.991 2.990 45.603", "O 3.657 0.093 42.624", "O 2.535 4.848 47.507", "O -1.839 5.410 44.064", "O 4.452 3.482 39.892", "O 1.419 4.877 43.694", "O 2.789 6.329 52.411", "O 1.996 2.197 39.706", "O 1.020 0.677 42.649", "O 3.814 2.534 47.494", "O 0.120 5.416 48.373", "O 1.869 5.836 41.278", "O -1.813 5.402 38.790", "O -1.950 5.827 46.793", "O -0.041 2.697 43.977", "O 4.464 0.917 39.758", "O 6.095 0.728 43.315", "O 4.136 4.290 45.523", "O 0.044 4.576 45.883", "O 2.169 5.783 49.943", "O -0.477 2.026 51.377", "O -1.619 4.412 51.168", "O 1.471 0.231 51.704", "O 7.218 0.888 39.928", "O 0.212 0.310 45.138"]}, "notes_on_the_results": {"warnings": ["In r²SCAN a site in the third atomic layer of Si is only 0.02 eV over the interface's lowest and gives a shift of −0.57 eV, so the shift hangs on which is taken.", "The doped cell has a partly filled band. So its step includes the band bending in Si by any carriers that balance the dopant's charge, and isn't a change in the band offset."]}, "run_times": ["r²SCAN relaxation in our DFT code, 33 runs (137 atoms): 70 to 1,099 s each on 16 vCPUs (AMD EPYC).", "search of the dopant's sites with the learned potential PET-MAD (137 atoms): 655 s on 16 vCPUs (AMD EPYC).", "r²SCAN single point in our DFT code, 24 runs (2 to 137 atoms): 4 to 278 s each on 16 vCPUs (AMD EPYC).", "r²SCAN single point in our DFT code, 7 runs (137 to 411 atoms): 147 to 352 s each on 32 vCPUs (AMD EPYC).", "HSE06 single point in our DFT code, 6 runs (137 atoms): 82 to 239 s each on 16 vCPUs (AMD EPYC).", "run in our DFT code that needed a larger machine (137 atoms): 677 s on 32 vCPUs (AMD EPYC).", "HSE06 single point in our DFT code (137 atoms): 744 s on 60 vCPUs (Intel Xeon).", "HSE06 single point in our DFT code, 3 runs (137 atoms): 152 to 228 s each on 32 vCPUs (AMD EPYC).", "r²SCAN relaxation in our DFT code, 4 runs (411 atoms): 150 to 899 s each on 32 vCPUs (AMD EPYC).", "r²SCAN single point in our DFT code (411 atoms): 462 s on 60 vCPUs (AMD EPYC).", "r²SCAN band edges of a bulk crystal in our DFT code, 2 runs (2 atoms): 4 to 5 s each on 16 vCPUs (AMD EPYC).", "HSE06 band edges of a bulk crystal in our DFT code (2 atoms): 6 s on 16 vCPUs (AMD EPYC)."]}